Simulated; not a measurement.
{"formula": "Ba2Pd4SnGe3", "space_group": "P-4m2", "property": "Bader charges", "method": {"name": "r²SCAN, with Bader's analysis of the density", "program": "our DFT code", "known_error": "In our tests on over 100 crystals, our DFT code's and VASP's mean charges of an element differed by 0.01 e in the median, and by about 0.3 e at most, in perchlorates, where our DFT code's match a calculation with all the electrons."}, "notes": ["Sites are numbered by element in the order of the structure's list, and are given only where an element's atoms differ by 0.05 e or more.", "A Bader charge is not an oxidation state: in a salt it's usually smaller, and in an alloy it also counts how the atoms share the space.", "Our own script averages the atoms' charges, and gives any maximum of the density on a bond between two like atoms of a non-metal or metalloid to those atoms.", "Electrons between the atoms, as in an electride, count as an atom's unless the density has a maximum there.", "The values leave out spin–orbit coupling."], "values": {"mean_charges_e": {"Ba": 1.28, "Pd": -0.66, "Sn": 0.26, "Ge": -0.06}, "charges_of_unlike_sites_e": {"Pd1": -0.54, "Pd2": -0.54, "Pd3": -0.77, "Ge1": -0.13, "Ge2": -0.02}, "mean_basin_volumes_Å3": {"Ba": 24.7, "Pd": 21.9, "Sn": 22.2, "Ge": 19.9}}, "structure": {"cell": {"a": 4.561, "c": 10.518}, "sites": [["Ba", "2g", 0, 0.5, 0.2455], ["Pd", "1a", 0, 0, 0], ["Pd", "1b", 0.5, 0.5, 0], ["Pd", "2g", 0, 0.5, 0.6373], ["Sn", "1c", 0.5, 0.5, 0.5], ["Ge", "1d", 0, 0, 0.5], ["Ge", "2g", 0, 0.5, 0.8884]], "relaxed_in": "r²SCAN", "starting_structure": "a calculated one from the Alexandria database"}, "ground_state": {"method": "r²SCAN", "program": "our DFT code", "energy_above_hull_meV_per_atom": 44, "magnetic_order": "none"}, "run_times": {"this_property": ["Our DFT code, r²SCAN single point with Bader charges (10 atoms, 384 k-points): 40 s on 4 vCPUs (AMD EPYC)."]}}